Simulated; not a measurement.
{"formula": "ScAlCO", "space_group": "P6_3mc", "property": "point defect", "of": {"defect": "C on O's site"}, "method": {"name": "r²SCAN supercell at one k-point, searched from several starting structures in PBEsol, corrected for its size, and set against HSE06's band edges", "program": "VASP 6.6.1, with our DFT code for the band edges and the permittivity, and pydefect 0.10.1 for the correction"}, "notes": ["Charges from 0 to −2 were calculated, in a supercell of 72 atoms whose images lie 9.7 Å apart. There, at one mean-value k-point, away from Γ, VASP relaxed nine defect structures with PBEsol, and then, with r²SCAN, the best at each charge that the defect held. A relaxation stops, often at its first step in the second functional, once it is predicted to gain under 4 meV more in the first or 8 meV in the second, and that gain is counted. One that runs out of steps may have up to 50 meV left. The size correction (after Kumagai and Oba) uses a static permittivity of 13 to 22 by axis.", "O₂ is taken as no richer than at 1000 K and 1 bar, and all else is at 0 K.", "Each charge's spin was chosen at a k-point that splits degenerate levels, and in PBEsol unless another came close there, so a higher one may be the true one. Only the nearest neighbours are listed, so longer bonds may be left out.", "The remaining notes are on the crystal's structure and ground state.", "The gap in r²SCAN is typically 20 to 30% too narrow, by our tests."], "caution": "Some of these results are doubtful; see the notes after them.", "values": {"host_band_gap_eV": 2.17, "stable_charges": [0, -1, -2], "further_charges_may_be_stable": true, "transition_levels": [{"charges": "0/-1", "above_valence_band_eV": null, "below_conduction_band_eV": null}, {"charges": "-1/-2", "above_valence_band_eV": 0.94, "below_conduction_band_eV": 1.24}], "formation_energy_with_fermi_level_at_valence_band_top_eV": {"0": null, "-1": 3.77, "-2": 4.71}, "formation_energy_with_fermi_level_in_mid_gap_eV": 2.54, "growth_for_these_energies": {"favours_the_defect": "most", "chemical_potentials_from_elements_at_0_K_eV": {"C": 0.0, "O": -5.57}, "in_equilibrium_with": ["elemental C", "solid ScAl₃C₃ from the Materials Project", "solid Sc₂CO from our own calculations"]}, "opposite_growth": {"chemical_potentials_from_elements_at_0_K_eV": {"C": -0.65, "O": -5.42}, "in_equilibrium_with": ["solid Al₂O₃ from the Materials Project", "solid ScAl₃ from the Materials Project", "solid Sc₃AlO₆ from Alexandria"], "adds_to_formation_energy_eV": 0.79}, "unpaired_electrons": {"0": 2, "-1": 1, "-2": 0}, "capture_of_a_carrier": {"charge_before": -1, "captures": "electron", "zero_phonon_line_eV": 1.24, "relaxation_energy_eV": 0.41, "mean_phonon_energy_meV": 64, "huang_rhys_factor": 6.4, "classical_barrier_to_nonradiative_capture_eV": 0.41, "emission_peak_if_radiative_eV": 0.83, "emission_width_at_300_K_eV": 0.42}}, "structure": {"cell": {"a": 3.245, "c": 10.177}, "sites": [["Sc", "2b", "1/3", "2/3", 0], ["Al", "2a", 0, 0, 0.2167], ["C", "2b", "1/3", "2/3", 0.6381], ["O", "2a", 0, 0, 0.3932]], "relaxed_in": "r²SCAN", "starting_structure": "a calculated one from the Materials Project"}, "ground_state": {"method": "r²SCAN", "program": "our DFT code", "energy_above_hull_meV_per_atom": 0, "magnetic_order": "none"}, "notes_on_the_results": {"notes": ["Aligned by the mean electrostatic potential, HSE06's valence-band top lies 0.36 eV below r²SCAN's, and its conduction-band bottom 0.29 eV above r²SCAN's, whose gap is 1.52 eV with the supercell's settings. Unless it is said below, a deep level stays put while those edges move, so its depth changes by that edge's shift.", "At a charge of 0 the hole has a wide orbital made of the band's own states, so that hole's energy is counted from the valence-band top, and moves with it from r²SCAN to HSE06. It isn't clear whether one of its orbitals shifts with a band edge from r²SCAN to HSE06, which leaves its acceptor level (between 0.15 and 0.51 eV above the valence-band top) unsettled.", "At a charge of −2, it has 1 Al at 1.86 Å and 3 Sc at 2.07 Å, where O had 1 Al at 1.80 Å and 3 Sc at 2.17 Å. At a charge of −1, with one unpaired electron and 46% of the atoms' spin on one C, it has 1 Al at 1.89 Å and 3 Sc at 2.10 to 2.15 Å, where O had 1 Al at 1.80 Å and 3 Sc at 2.17 Å. At a charge of 0, with two unpaired electrons and 45% of the atoms' spin on one C, it has 1 Al at 1.91 Å and 3 Sc at 2.18 Å, where O had 1 Al at 1.80 Å and 3 Sc at 2.17 Å.", "At a charge of −1 the defect can capture an electron from the conduction-band bottom, which frees 1.24 eV. The atoms then move, by 0.9 amu^½ Å in mass-weighted distance, and give 0.41 eV to phonons, so the emission peaks at 0.83 eV. Of that relaxation, 0.18 eV is the correction for the cell's size, mostly for the ions' polarisation beyond it. The motion and its forces are only those within the cell. By the forces that set off that motion, the phonons' mean energy is 64 meV, and so the Huang–Rhys factor is 6.4. That makes the band 0.38 eV wide at half its height in the cold, and 0.42 eV at 300 K. The two states' parabolas cross 0.41 eV up, which is the classical barrier to capture without light. Any error in HSE06's gap passes into these energies. Stiff modes rule the phonons' mean energy, so the Huang–Rhys factor is a lower bound. In our tests in GaN, this method's emission peaks were 0.15 to 0.9 eV too low.", "No run was made at a positive charge, since the search stops where PBEsol shows no level of the defect's own for more holes, so such a state isn't ruled out.", "These numbers aren't settled, and are only for information. With the Fermi level at the valence-band top, the formation energy came out at 3.62 eV at a charge of 0. Counted from the valence-band top, the runs put the level (0/−1) at 0.15 eV."], "on_the_method": {"known_error": "This sort of defect wasn't checked systematically, but donors' levels deeper than 0.1 eV were 0.4 eV from measured ones on average, and anion vacancies' 0.6 eV; formation energies were 0.5 eV off for Schottky and Frenkel pairs, nearly all in halides, and a like calculation of neutral oxygen vacancies was 0.8 eV off."}}, "run_times": {"this_property": ["Our DFT code, r²SCAN single point (8 atoms, 147 k-points): 4 s on 4 vCPUs (Intel Xeon 6975P-C).", "Our DFT code, HSE06 single point with band energies (8 atoms, 147 k-points, bands at 2 k-points): 23 s on 16 vCPUs (AMD EPYC).", "Our DFT code, r²SCAN single point with band energies (8 atoms, 243 k-points, bands at 4 k-points): 5 s on 4 vCPUs (AMD EPYC).", "Our DFT code, r²SCAN DFPT Γ-point phonons, permittivity and Born charges with their ground state (8 atoms, 243 k-points, 576-point k-mesh for the density and further k-points of its own for the field's response): 21 s on 16 vCPUs (AMD EPYC).", "pydefect, finite-size charge corrections, 14 runs: 3 to 7 s each on 4 vCPUs (AMD EPYC), summing to 54 s.", "Its runs, timed or not, include those on the perfect crystal, and any on an element, but not those behind its hull of competing phases."]}}